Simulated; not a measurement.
{"formula": "Fr3NpCl6", "space_group": "C2/m", "property": "relaxed structure and formation energy", "method": {"name": "r²SCAN+U (U = 1 eV on Np)", "program": "dft", "known_error": "On 18 oxides and halides of Np and Pu in our tests, each left out of the fit of its elements' energies, it missed measured formation enthalpies by 0.04 eV per atom on average, but, partly against estimated enthalpies, it put some halides 0.05 to 0.27 too low."}, "notes": ["DFT took every step of the relaxation. No distortion of lower symmetry was looked for, except any that an order of spins or orbitals brings, so the crystal may be unstable against one.", "The values with spin–orbit coupling rest on a further run, with no atom moved and the spins started along c. All the others leave it out.", "The hull is built from a list of measured and predicted phases of these elements, in the same method. Most of those were relaxed by a learned potential and then loosely by DFT, which in a few left the potential's cell as it was.", "The energies of the metals with a U, and of O₂, F₂ and Cl₂, each have a shift that is fitted to measured formation enthalpies.", "In our tests on halides, partly against estimated enthalpies, the method favoured trivalent Np too much, by up to 0.25 eV per atom, which bears on the energy above the hull.", "A label such as Fr1 counts that element's sites, in the structure's order.", "The formation energy is relative to bcc Fr (a calculated form, as the solid has never been made), Np's fitted energy and Cl₂'s fitted energy.", "Our list of phases has no other structure of this formula, so none was compared.", "Nearly all the compounds of Fr from which the hull is built are copies of like elements' compounds, so a missing competing phase is likelier than usual.", "The moments on neptunium are the spins alone, without the orbital moment, which opposes the spin and is usually as large or larger. The real moments on neptunium, and their order, may be quite different, or they may vanish.", "Francium and neptunium have no stable isotopes, so this crystal is radioactive.", "The formation energy isn't corrected for spin–orbit coupling.", "In our tests on NpO₂ and PuO₂, the gap in r²SCAN+U was 0.9 to 1.4 eV too narrow (against the measured gaps in McCleskey et al., J. Appl. Phys. 113, 013515, 2013).", "With spin–orbit coupling a gap in r²SCAN+U is usually too narrow, so it needn't be nearer the real one than the gap without.", "r²SCAN+U can choose the wrong magnetic order, or give one to a crystal that really has none."], "caution": "Some of these results are doubtful; see the notes after them.", "values": {"formation_energy_eV_per_atom": -2.307, "energy_above_hull_meV_per_atom": 0, "band_gap_eV": 2.84, "gap_is_direct": false, "least_direct_gap_eV": 2.86, "density_g_per_cm3": 4.41, "volume_Å3_per_atom": 42.11, "magnetic_order": "ferromagnetic", "kind_of_order_is_decided_in_this_method": false, "net_moment_μB_per_formula_unit": 4.0, "band_gap_with_spin_orbit_eV": 2.61, "dimensions_of_bonding": 3, "is_polar": false, "nearest_neighbours_Å": {"Np–Cl": 2.75, "Fr–Cl": 3.44}, "neighbours": {"Fr1": "6 Cl (4 at 3.44 and 2 at 3.52 Å) [FrCl₆ octahedron, angles 77 to 103°]", "Fr2": "7 Cl (5 at 3.55 to 3.65 and 2 at 4.18 Å) [2 more Cl at 4.57 Å]", "Np": "6 Cl (4 at 2.75 and 2 at 2.77 Å) [NpCl₆ octahedron]", "Cl1": "1 Np at 2.77 Å and 4 Fr (1 at 3.52, 1 at 3.64 and 2 at 4.18 Å)", "Cl2": "1 Np at 2.75 Å and 3 Fr (1 at 3.44, 1 at 3.55 and 1 at 3.65 Å)"}, "lowest_mixture_of_other_formulas": [{"formula": "Fr3Np2Cl9", "space_group": "R-3c", "share_of_atoms": 0.7, "formation_energy_eV_per_atom": -2.363, "structure_is_by_analogy": true}, {"formula": "FrCl", "space_group": "Pm-3m", "share_of_atoms": 0.3, "formation_energy_eV_per_atom": -2.158, "structure_is_by_analogy": true}], "energy_above_that_mixture_meV_per_atom": -6}, "structure": {"cell": {"a": 14.076, "b": 8.105, "c": 8.678, "beta": 121.71}, "sites": [["Fr", "2a", 0, 0, 0], ["Fr", "4i", 0.2394, 0, 0.7297], ["Np", "2d", 0, 0.5, 0.5], ["Cl", "4i", 0.2903, 0, 0.1865], ["Cl", "8j", 0.0719, 0.2642, 0.356]], "relaxed_in": "r²SCAN+U (U = 1 eV on Np)", "before_relaxation": {"source": "a guess, made by putting other elements into another crystal's structure, with its cell estimated from like compounds, by learned potentials and a fit to DFT's volumes", "space_group": "C2/m", "cell": {"a": 14.267, "b": 8.352, "c": 8.636, "beta": 123.02}, "sites": [["Fr", "2a", 0, 0, 0], ["Fr", "4i", 0.2443, 0, 0.7237], ["Np", "2d", 0, 0.5, 0.5], ["Cl", "4i", 0.2861, 0, 0.1777], ["Cl", "8j", 0.0694, 0.2676, 0.3525]]}}, "notes_on_the_results": {"notes": ["The relaxed crystal is itself among the listed phases, one built by analogy with a form of Cs₃NpCl₆.", "The magnetic order is undecided, since the lowest states are too close to rank with confidence. The spins lie 8.1 Å or more apart and hardly couple, so they would be paramagnetic at all but the lowest temperatures.", "Occupations of the f shells' natural orbitals, out of 1 for each spin, with U = 1 eV on Np: Np, majority 1.00 × 4, 0.04 × 2, 0.01 and minority 0.04 × 2, 0.03, 0.01 × 3, 0.00. These 5f orbitals are found without spin–orbit coupling, which would mix them, so the real states are combinations of them.", "The electrons with a U may settle in several states, and this is the lowest that a search found in this cell.", "The band gap is indirect, from the zone-boundary point k = (0.5, 0.5, −0.5) to the zone-boundary point k = (1, 0, −0.5). Both edges of the gap belong to the majority spin. The least direct gap within one spin lies at Γ. Here k is in the reciprocal axes of the conventional cell."]}, "run_times": {"relaxation_and_ground_state": ["r²SCAN+U single point, 9 runs (10 atoms, spin-polarised): from 33 s (16 k-points, light settings) to 3.1 min (24 k-points) on 4 vCPUs (Intel Xeon), summing to 10 min.", "r²SCAN+U single point, 5 runs (20 atoms, spin-polarised, light settings): from 18 s (15 k-points) to 46 s (18 k-points) on 16 vCPUs (Intel Xeon), summing to 2.6 min.", "r²SCAN+U search for the lowest filling of the orbitals, 2 runs (10 atoms, 6 k-points, spin-polarised, light settings): 22 to 34 s each on 4 vCPUs (Intel Xeon).", "r²SCAN+U relaxation, 4 runs (spin-polarised): from 79 s (10 atoms, 105 k-points, 2 steps) to 3.6 min (20 atoms, 60 k-points, 2 steps) on 16 vCPUs (Intel Xeon), summing to 11 min.", "r²SCAN+U single point with band energies, 2 runs (10 atoms, 120 k-points, spin-polarised): 62 s (bands at 52 k-points) and 87 s (bands at 75 k-points) on 16 vCPUs (Intel Xeon).", "r²SCAN+U single point with band energies (10 atoms, 16 k-points, bands at 17 k-points, spin-polarised): 89 s on 4 vCPUs (Intel Xeon).", "r²SCAN+U+SOC single point with band energies, 2 runs (10 atoms, 16 k-points): 3.4 min (bands at 17 k-points) and 5.8 min (with a search for the band edges over many further k-points) on 16 vCPUs (AMD EPYC).", "Together these used 7.5 vCPU-hours."]}}